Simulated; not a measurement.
{"formula": "VPt8", "space_group": "I4/mmm", "property": "surface energy and work function", "of": {"face": "(1 1 0)", "termination": "3 Pt, with VPt2 at 1.92 Å beneath it as cut"}, "method": {"name": "r²SCAN on a slab", "program": "dft", "known_error": "In our r²SCAN tests, work functions were 0.2 eV too low on average and up to 0.7 (37 faces of 16 crystals), and five elements' mean surface energies within 21% of measurement; compounds' are untested."}, "notes": ["The surface stress is rough: in our test on one face of a metal, it went from 0.8 to 1.9 N/m with the mesh and the thickness.", "The cut breaks 52.5 Pt–Pt (2.80 to 2.87 Å) bonds per nm², for the two new faces together.", "The slab is bare and stoichiometric. A learned potential (PET-OMat) chose its cut and starting positions, from which r²SCAN relaxed it. A reconstruction may have been missed, and no other thickness was tried.", "The values leave out spin–orbit coupling."], "values": {"surface_energy_J_per_m2": 1.87, "work_function_eV": 5.44, "tensile_surface_stress_averaged_over_directions_N_per_m": 2.3, "outer_atoms_move_out_from_slab_middle_A": {"Pt": -0.06}}, "structure": {"cell": {"a": 8.335, "c": 3.878}, "sites": [["V", "2a", 0, 0, 0], ["Pt", "8h", 0.3395, 0.3395, 0], ["Pt", "8i", 0.3281, 0, 0]], "relaxed_in": "r²SCAN", "starting_structure": "a calculated one from the Materials Project", "slab": {"atoms": 27, "thickness_A": 17.7, "surface_cell": {"a": 3.88, "b": 6.2, "gamma": 71.8}}}, "ground_state": {"method": "r²SCAN", "program": "dft", "energy_above_hull_meV_per_atom": 0, "magnetic_order": "none"}, "run_times": {"this_property": ["The learned potential PET-OMat, first guess at the structure, which DFT may not use (9 atoms): 11 s on 4 vCPUs (AMD EPYC).", "The learned potential PET-OMat, screening and relaxations of candidate slabs, 3 runs (at most 112 atoms): from 31 s (1 face) to 2.4 min (12 faces) on 16 vCPUs (Intel Xeon), summing to 3.5 min.", "r²SCAN relaxation in a fixed cell, 3 runs (cell with vacuum, 4 steps): from 2.0 min (27 atoms, 50 k-points) to 2.8 min (27 atoms, 60 k-points) on 16 vCPUs (AMD EPYC), summing to 7.4 min.", "r²SCAN single point, 3 runs (cell with vacuum): from 80 s (27 atoms, 126 k-points) to 1.7 min (45 atoms, 49 k-points) on 16 vCPUs (AMD EPYC), summing to 4.5 min.", "r²SCAN single point, 3 runs (9 atoms): from 2.1 min (1,421 k-points) to 4.2 min (1,568 k-points) on 4 vCPUs (AMD EPYC), summing to 9.2 min.", "Together these used 4.7 vCPU-hours.", "These runs were for 3 cuts of its faces together."]}}